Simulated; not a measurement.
{"material": "amorphous AlYO₃ on GaAs", "family": "amorphous insulators on silicon, germanium and other cubic channels", "design": {"channel": "GaAs", "host": "Al", "guest": "Y", "share": 0.5, "nitrogen": 0}, "what": "one cell of amorphous AlYO₃", "formula": "Al22Y22O66", "method": "Quenched from the melt with the learned potential PET-MAD, which also gave the vibrations, and relaxed with its cell in r²SCAN (our DFT code). The gap with vibrations is from one snapshot, so its difference from the gap at rest is noisy. A gap is at Γ. It passes over one filled level for every 20 anions, and up to as many empty ones that are spread over fewer than ten atoms. The optical permittivity is from r²SCAN in VASP.", "check_against_measurements": {"summary": "This method failed its check, against internal photoemission from one group on 12 channels and photoemission from seven groups on silicon. Between channels, a change in the insulator's conduction edge over the channel's valence edge was 0.68 eV off (root mean square), where 0.5 was allowed and predicting no change gives 0.70. A change of insulator was 0.69 eV off for electrons, against 0.64, and 0.87 for holes, against 0.92. Without silica, both were about twice as far off as predicting no change. Against internal photoemission, the conduction edges of insulators other than silica lay 0.5 eV too low on silicon, on average, and 0.5 eV too high on germanium. Barriers for holes were 0.7 eV too high on average, and Al₂O₃'s and HfO₂'s on silicon 0.9 to 2.3 eV too high. Nine of the alloy channels weren't compared, SiGe among them. The channel's gap, which the barrier for electrons subtracts, is unchecked, as are the density, the permittivity and the bonds.", "properties": {}}, "caveats": ["By our own rule, a cell is partly crystallised if its cations' strongest Bragg peak is over half a perfect crystal's. Glassy ones have 0.15 to 0.4 of it, and some lie between.", "The hybrid's gaps of these glasses can miss those of real films by about 2 eV either way. Silica's is 9.9 eV against a measured 8.9 (Afanas'ev and Stesmans, 2000)."], "quench_ps": 14.1, "partly_crystallised": false, "density_g_cm3": 4.076, "optical_permittivity_zz": 3.251, "gap_ev": {"r2scan": 4.328, "hse06": 5.336, "dielectric_dependent_pbe0": 6.613, "dielectric_dependent_pbe0_with_vibrations": 6.151}, "cations": {"Al": {"anions_around": 4.182, "median_bond_angstrom": 1.779}, "Y": {"anions_around": 6.364, "median_bond_angstrom": 2.316}}, "largest_force_left_ev_angstrom": 0.033, "structure_from_learned_potential": {"lattice_angstrom": [[11.403, 0.0, 0.0], [0.0, 11.403, 0.0], [0.0, 0.0, 11.403]], "sites_fractional": [["Y", 0.5594, 0.7559, 0.3777], ["O", 0.8677, 0.7845, 0.1092], ["O", 0.9418, 0.304, 0.4171], ["Y", 0.5475, 0.9527, 0.1191], ["Al", 0.3306, 0.0699, 0.5563], ["Y", 0.0343, 0.949, 0.4927], ["O", 0.7686, 0.7721, 0.8411], ["Al", 0.0798, 0.2231, 0.4216], ["Al", 0.4495, 0.3119, 0.0075], ["O", 0.2301, 0.9639, 0.4771], ["Al", 0.5416, 0.8802, 0.6008], ["O", 0.1904, 0.4184, 0.1796], ["Y", 0.2834, 0.7645, 0.4977], ["Al", 0.7313, 0.7403, 0.1661], ["Al", 0.3134, 0.9763, 0.3398], ["Al", 0.2889, 0.3089, 0.2295], ["O", 0.9501, 0.3255, 0.7385], ["Y", 0.4532, 0.6514, 0.0651], ["Al", 0.1261, 0.04, 0.7965], ["O", 0.1486, 0.3701, 0.4665], ["O", 0.8571, 0.1302, 0.9419], ["O", 0.2383, 0.9991, 0.2076], ["O", 0.7708, 0.5509, 0.0279], ["Y", 0.1296, 0.3188, 0.0197], ["O", 0.3032, 0.7813, 0.7149], ["O", 0.0438, 0.1836, 0.1185], ["Al", 0.8807, 0.2753, 0.8862], ["O", 0.5771, 0.1063, 0.2485], ["O", 0.4313, 0.9767, 0.6228], ["O", 0.0086, 0.9747, 0.1326], ["O", 0.4577, 0.1215, 0.8222], ["O", 0.5361, 0.4156, 0.4925], ["O", 0.5074, 0.6294, 0.2432], ["Y", 0.652, 0.4827, 0.9054], ["Y", 0.901, 0.6672, 0.9588], ["Y", 0.7518, 0.0064, 0.3616], ["O", 0.7343, 0.3206, 0.8596], ["O", 0.0838, 0.7041, 0.9043], ["O", 0.3436, 0.5167, 0.6819], ["O", 0.1065, 0.7757, 0.2181], ["Al", 0.1117, 0.0924, 0.2243], ["O", 0.7074, 0.3494, 0.2134], ["O", 0.0209, 0.9519, 0.7178], ["O", 0.7928, 0.1081, 0.1732], ["Y", 0.2096, 0.862, 0.0707], ["Y", 0.8313, 0.208, 0.5654], ["O", 0.0296, 0.0819, 0.3553], ["O", 0.3915, 0.0848, 0.4088], ["Y", 0.5934, 0.4775, 0.301], ["O", 0.0603, 0.1719, 0.5754], ["Al", 0.6497, 0.4885, 0.565], ["O", 0.084, 0.1786, 0.845], ["O", 0.5383, 0.6616, 0.8905], ["Al", 0.0115, 0.4381, 0.4465], ["O", 0.4756, 0.7444, 0.5498], ["O", 0.7643, 0.6171, 0.2539], ["Y", 0.4569, 0.662, 0.7203], ["O", 0.259, 0.6599, 0.0755], ["O", 0.6241, 0.7661, 0.0579], ["O", 0.8544, 0.5617, 0.7854], ["O", 0.3249, 0.2631, 0.083], ["O", 0.201, 0.4779, 0.9061], ["O", 0.4017, 0.3339, 0.8515], ["Al", 0.9705, 0.8444, 0.2092], ["O", 0.8254, 0.7508, 0.6093], ["O", 0.9423, 0.3585, 0.9984], ["O", 0.254, 0.0818, 0.7094], ["O", 0.2719, 0.5924, 0.4155], ["O", 0.5664, 0.8402, 0.7495], ["Al", 0.1495, 0.5946, 0.9896], ["Y", 0.1193, 0.7842, 0.7379], ["Al", 0.9169, 0.0981, 0.0818], ["Y", 0.649, 0.139, 0.8699], ["O", 0.4095, 0.3524, 0.3169], ["O", 0.6789, 0.5935, 0.4551], ["Al", 0.2918, 0.4299, 0.7953], ["Y", 0.8171, 0.9356, 0.6899], ["O", 0.225, 0.3173, 0.7159], ["Al", 0.8845, 0.4545, 0.679], ["O", 0.1935, 0.9356, 0.8863], ["Al", 0.7635, 0.6701, 0.7205], ["O", 0.3875, 0.8422, 0.3364], ["O", 0.9872, 0.5374, 0.3303], ["O", 0.6674, 0.8587, 0.2526], ["Al", 0.6252, 0.8055, 0.9014], ["Y", 0.8739, 0.4597, 0.1629], ["O", 0.6454, 0.9007, 0.494], ["Al", 0.087, 0.2515, 0.7051], ["O", 0.6991, 0.173, 0.4435], ["O", 0.638, 0.5762, 0.6964], ["Y", 0.1607, 0.5923, 0.2529], ["O", 0.8622, 0.015, 0.5273], ["O", 0.3903, 0.2206, 0.5864], ["O", 0.3984, 0.8654, 0.0232], ["O", 0.0273, 0.5644, 0.0795], ["Y", 0.3877, 0.9465, 0.818], ["O", 0.7451, 0.1039, 0.7115], ["O", 0.9572, 0.5226, 0.5624], ["O", 0.5018, 0.4582, 0.0312], ["Al", 0.6685, 0.2051, 0.1681], ["Y", 0.3267, 0.4267, 0.5028], ["Al", 0.3589, 0.2123, 0.7417], ["O", 0.5762, 0.2209, 0.0384], ["O", 0.7622, 0.3941, 0.6063], ["O", 0.0974, 0.7697, 0.5494], ["Y", 0.8667, 0.6663, 0.4336], ["O", 0.9086, 0.8468, 0.3518], ["O", 0.6171, 0.9599, 0.9414], ["O", 0.1935, 0.21, 0.3042], ["Y", 0.52, 0.2149, 0.4195]]}, "structure_after_r2scan": {"lattice_angstrom": [[11.225, -0.099, -0.183], [-0.099, 11.556, -0.022], [-0.183, -0.022, 11.326]], "sites_fractional": [["Y", 0.563, 0.7542, 0.3894], ["O", 0.8627, 0.7968, 0.1053], ["O", 0.9459, 0.3101, 0.4254], ["Y", 0.5519, 0.9539, 0.121], ["Al", 0.3326, 0.0592, 0.5521], ["Y", 0.0342, 0.9516, 0.489], ["O", 0.7539, 0.7715, 0.8323], ["Al", 0.0832, 0.227, 0.4259], ["Al", 0.4593, 0.3234, 0.0287], ["O", 0.2322, 0.9573, 0.4702], ["Al", 0.5307, 0.8747, 0.6143], ["O", 0.1849, 0.4187, 0.1771], ["Y", 0.2671, 0.7571, 0.4847], ["Al", 0.7311, 0.7482, 0.1708], ["Al", 0.3203, 0.9684, 0.3367], ["Al", 0.2853, 0.3126, 0.2281], ["O", 0.9578, 0.3265, 0.7494], ["Y", 0.4502, 0.6566, 0.0735], ["Al", 0.1217, 0.0092, 0.7866], ["O", 0.1592, 0.3681, 0.4699], ["O", 0.8423, 0.1469, 0.9522], ["O", 0.2421, 0.0045, 0.2075], ["O", 0.7682, 0.5499, 0.0167], ["Y", 0.1331, 0.3223, 0.0123], ["O", 0.2546, 0.7308, 0.6793], ["O", 0.0506, 0.1895, 0.1171], ["Al", 0.8723, 0.2849, 0.8885], ["O", 0.5804, 0.1109, 0.2465], ["O", 0.4345, 0.9821, 0.6383], ["O", 0.0103, 0.9832, 0.1311], ["O", 0.4446, 0.1402, 0.8323], ["O", 0.5463, 0.4139, 0.4857], ["O", 0.516, 0.6388, 0.2493], ["Y", 0.6294, 0.4792, 0.9042], ["Y", 0.8954, 0.6769, 0.9586], ["Y", 0.7553, 0.0151, 0.3594], ["O", 0.728, 0.3288, 0.8482], ["O", 0.0766, 0.7084, 0.8879], ["O", 0.3511, 0.4888, 0.6794], ["O", 0.1023, 0.781, 0.2201], ["Al", 0.1168, 0.0974, 0.2255], ["O", 0.7206, 0.3495, 0.2173], ["O", 0.0225, 0.9171, 0.7006], ["O", 0.7981, 0.1079, 0.1798], ["Y", 0.2093, 0.8647, 0.0712], ["Y", 0.8357, 0.2142, 0.57], ["O", 0.0315, 0.0881, 0.355], ["O", 0.4107, 0.0656, 0.4141], ["Y", 0.5905, 0.4758, 0.2824], ["O", 0.0618, 0.1763, 0.5786], ["Al", 0.6582, 0.494, 0.5601], ["O", 0.0629, 0.1396, 0.8353], ["O", 0.5219, 0.6515, 0.8949], ["Al", 0.0238, 0.4412, 0.4541], ["O", 0.4623, 0.7468, 0.5523], ["O", 0.7754, 0.6243, 0.248], ["Y", 0.4316, 0.6565, 0.7189], ["O", 0.2548, 0.6662, 0.0726], ["O", 0.6238, 0.7717, 0.057], ["O", 0.8737, 0.5742, 0.7794], ["O", 0.3254, 0.2685, 0.0831], ["O", 0.2064, 0.4855, 0.9034], ["O", 0.4403, 0.3778, 0.8803], ["Al", 0.9694, 0.8558, 0.2066], ["O", 0.8495, 0.7421, 0.614], ["O", 0.9455, 0.3645, 0.9991], ["O", 0.2455, 0.0671, 0.6996], ["O", 0.2749, 0.5871, 0.4054], ["O", 0.5325, 0.8282, 0.763], ["Al", 0.1459, 0.6038, 0.9755], ["Y", 0.0593, 0.7163, 0.6883], ["Al", 0.9191, 0.1054, 0.083], ["Y", 0.6465, 0.1468, 0.8669], ["O", 0.414, 0.3534, 0.3107], ["O", 0.6871, 0.6038, 0.4567], ["Al", 0.3084, 0.4237, 0.8092], ["Y", 0.8082, 0.9347, 0.6742], ["O", 0.2288, 0.2946, 0.7682], ["Al", 0.9027, 0.4584, 0.6847], ["O", 0.2074, 0.9419, 0.8959], ["Al", 0.7645, 0.6674, 0.716], ["O", 0.3865, 0.8348, 0.3287], ["O", 0.9916, 0.5364, 0.3355], ["O", 0.6649, 0.8608, 0.2611], ["Al", 0.6142, 0.8016, 0.9005], ["Y", 0.8748, 0.4667, 0.1578], ["O", 0.6558, 0.8923, 0.5312], ["Al", 0.0849, 0.2345, 0.7197], ["O", 0.6984, 0.1745, 0.4476], ["O", 0.6351, 0.5765, 0.6945], ["Y", 0.1569, 0.5962, 0.2423], ["O", 0.8648, 0.0251, 0.5246], ["O", 0.3756, 0.2149, 0.5809], ["O", 0.4002, 0.8656, 0.0332], ["O", 0.027, 0.5757, 0.0731], ["Y", 0.3938, 0.9583, 0.8374], ["O", 0.7489, 0.1045, 0.715], ["O", 0.9969, 0.5257, 0.5826], ["O", 0.5158, 0.4621, 0.083], ["Al", 0.6777, 0.2083, 0.1705], ["Y", 0.339, 0.4303, 0.4925], ["Al", 0.3412, 0.1935, 0.7308], ["O", 0.5844, 0.2289, 0.0407], ["O", 0.78, 0.408, 0.5998], ["O", 0.0692, 0.7586, 0.4979], ["Y", 0.8829, 0.6769, 0.4245], ["O", 0.9015, 0.8618, 0.3452], ["O", 0.6004, 0.9628, 0.9335], ["O", 0.2006, 0.2124, 0.3093], ["Y", 0.5197, 0.2151, 0.4154]]}, "run_times": ["r²SCAN and HSE06 on the channel's crystal in our DFT code (8 atoms): 46 s on 16 vCPUs (Intel Xeon).", "melt, quench and vibrations of the glass with PET-MAD, 6 runs (110 atoms): 1,494 to 2,301 s each on 4 vCPUs (AMD EPYC).", "r²SCAN relaxation of the glass in our DFT code, 6 runs (110 atoms): 90 to 662 s each on 16 vCPUs (AMD EPYC, Intel Xeon).", "levels of the glass in our DFT code, once with HSE06 and twice with dielectric-dependent PBE0, 6 runs (110 atoms): 173 to 328 s each on 16 vCPUs (AMD EPYC, Intel Xeon).", "melt and quench of the insulator on the channel with PET-MAD, 10 runs (240 atoms): 968 to 1,513 s each on 16 vCPUs (AMD EPYC, Intel Xeon).", "r²SCAN relaxation of the stack in our DFT code, 10 runs (240 atoms): 226 to 551 s each on 16 vCPUs (Intel Xeon)."]}